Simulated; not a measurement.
{"material": "amorphous SiO₂/largely crystalline HfO₂ with an oxide layer of La, at 10.9×10¹⁴ cations/cm²", "family": "thinner and thicker dipole layers between amorphous silica and largely crystalline hafnia", "design": {"dopant": "La", "codopant": null, "share": 50, "cations": 12}, "added_cations_1e14_per_cm2": {"La": 10.88}, "method": "Learned potentials made this structure. NEP89 quenched the two films, and PET-MAD relaxed them, and then, with every mass set to 25 u, melted the middle of the stack at 5000 K, held it at 3200 K for 4.5 ps, cooled it to 1400 K in 9 ps and then to 100 K, and relaxed it. r²SCAN at 500 eV (PAW, Γ point, dipole correction) then relaxed it for up to 12 steps, towards 0.12 eV/Å. Atoms tagged 0 stayed where the potentials put them, and those tagged 2 moved as one body. The undoped stacks' and crystalline oxides' values were calculated beforehand in the DFT code, with the same PAW files. A threshold shift is the vacuum step of a blank, which is the same stack with a layer of HfO₂, less this stack's. The blank's layer has as many cations as this one. What HSE06 adds to the blank is taken from a blank with eight. No cell was tested for whether bonds still join the silica to the hafnia.", "check_against_measurements": "At this dose the method failed its check. With La, Al and Y, mean shifts from the blank were 0.37 V off, where predicting no shift gives 0.29, though the three came out in the measured order. From the stack with no layer, which wasn't the check's zero, they were 0.20 V off. The measured values were interpolated or scaled from other doses, and the other elements and quantities are unchecked at this one. Measured with La alone, in other stacks: −55 mV for each 10¹⁴/cm² (Suarez-Segovia et al., IEEE Electron Device Letters), and −0.35 V from a cap of unknown dose (Sato et al., VLSI Symposium 2008).", "limits": "There is no silicon channel, gate metal or fixed charge, and the layer was put at the interface by hand. The potentials have no explicit long-range electrostatics. PET-MAD's energies favour large dipoles more than r²SCAN's do, so it probably exaggerates differences between layers. The slab's free faces can set its gap. The melt's height is fixed by an assumed volume for each oxide, which the added thickness mostly repeats.", "note": "This is one small glass. Its step scatters from glass to glass by 0.6 to 1.2 V, depending on the layer, so only the mean of many is a prediction. A state's shares are as the DFT code divides it among the atoms, and another division would give other shares.", "zero_of_the_shifts": "The blank only adds HfO₂ to HfO₂, which should shift nothing, yet its vacuum step lies 0.41 ± 0.05 V from that of the stack with no layer, for an unknown cause. So the zero of these shifts is unsure by about that much, and those from the blank were mostly more negative than the measured ones.", "threshold_shift_of_all_cells_V": {"mean": -0.911, "standard_error": 0.063, "cells": 128, "mean_from_the_stack_with_no_layer": -0.501}, "r2SCAN": {"vacuum_step_hafnia_less_silica_eV": -0.306, "slab_gap_eV": 3.971, "highest_filled_state_shares": {"O": 0.95, "Si": 0.0, "Hf": 0.04, "La": 0.0}, "lowest_empty_state_shares": {"O": 0.06, "Si": 0.01, "Hf": 0.0, "La": 0.93}, "threshold_shift_V": -1.739, "largest_force_left_eV_per_angstrom": 0.188, "dopants": {"La": {"effective_coordination_number": 5.59, "oxygen_bond_angstrom": 2.425, "share_of_its_oxygens_on_Si": 0.53, "share_of_its_oxygens_on_Hf": 0.38}}, "Si_O_Si_bridges": 40, "oxygens_on_one_Si": 16, "O_O_bonds": 0}, "structure_from_the_learned_potentials": {"cell_angstrom": [10.5, 10.5, 31.0], "elements": "O O O O Si O O Si O O O Si O O Si O O Si O O O O O O O O O O Si O Si O Si O O Si O Si O O O O Si O Si O O Si O O Si Si Si O O Si O O O O O Si Si O Si Si O Si Si Si O O O O O O O O O O Hf Hf Hf Hf Hf O Hf O O Hf Hf O O O O O O O O Hf O O O Hf Hf O Hf O O Hf Hf O Hf O O Hf O O O O O O Hf O O Hf Hf Hf O O Hf Hf Hf O Hf O O O O O O O O O O O La La La O O La O O O O La O La La La O La O O O O La O O La O La O", "tags": "010000101011000010001100101101100111011101101010101010001111111000110110212121212221211122121222221122121221111222212111122112112111222211111221111111111111111111111111111111", "positions_angstrom": [[1.927, 1.31, 7.759], [6.073, 3.346, 13.521], [3.949, 4.829, 5.988], [0.362, 1.265, 5.638], [1.901, 1.433, 6.126], [4.692, 8.739, 5.504], [6.241, 7.012, 11.614], [2.369, 4.428, 6.118], [1.925, 2.396, 13.762], [0.579, 6.617, 7.562], [1.872, 4.228, 11.622], [5.121, 7.923, 14.406], [9.398, 4.539, 7.339], [5.057, 4.369, 8.189], [8.849, 8.543, 6.184], [2.846, 0.21, 5.612], [10.049, 10.077, 12.33], [0.757, 1.27, 8.876], [10.086, 7.746, 5.462], [2.122, 8.178, 5.983], [7.157, 10.183, 16.422], [8.359, 5.631, 12.09], [7.41, 8.107, 5.551], [7.438, 3.297, 8.564], [5.216, 2.568, 10.034], [5.612, 6.641, 6.798], [4.71, 8.145, 9.902], [1.724, 8.872, 11.762], [5.364, 5.053, 6.758], [10.295, 3.255, 12.068], [4.948, 1.136, 10.715], [6.166, 9.104, 7.622], [8.04, 3.655, 7.087], [3.549, 0.923, 11.416], [0.174, 5.053, 9.75], [8.74, 8.144, 9.383], [9.86, 1.13, 8.071], [10.262, 9.223, 13.822], [6.104, 1.003, 11.96], [0.825, 2.625, 9.673], [2.357, 2.89, 5.564], [7.876, 9.214, 10.2], [7.369, 5.984, 10.905], [6.804, 4.389, 6.277], [1.147, 3.58, 13.044], [1.598, 4.3, 7.574], [4.75, 1.2, 14.266], [5.981, 8.136, 6.314], [7.393, 1.014, 14.078], [1.528, 5.65, 5.363], [6.044, 1.763, 13.483], [9.491, 1.085, 6.484], [6.04, 3.716, 9.3], [8.904, 10.156, 6.032], [3.611, 9.394, 7.81], [0.962, 7.053, 6.045], [0.923, 4.874, 13.979], [10.219, 8.223, 10.22], [8.11, 6.658, 9.635], [0.827, 0.098, 9.958], [6.424, 4.778, 10.436], [8.127, 0.542, 15.484], [4.647, 7.507, 11.412], [8.875, 8.168, 7.758], [4.966, 9.235, 8.701], [0.256, 5.11, 8.077], [3.414, 6.556, 11.632], [0.578, 3.764, 10.708], [3.306, 9.262, 6.21], [0.443, 9.484, 11.026], [5.293, 0.081, 9.543], [8.444, 2.309, 6.264], [2.61, 6.586, 25.575], [2.588, 2.777, 21.552], [2.606, 1.337, 25.578], [2.629, 0.237, 21.917], [6.108, 9.026, 25.633], [7.881, 5.44, 19.998], [4.355, 1.376, 23.623], [5.823, 8.682, 18.355], [9.609, 5.215, 24.103], [4.358, 2.629, 25.207], [0.859, 7.878, 25.205], [7.448, 3.312, 17.298], [7.857, 7.879, 25.205], [1.8, 3.53, 17.182], [0.705, 6.678, 21.485], [8.046, 8.165, 19.814], [7.857, 1.379, 23.622], [0.858, 2.628, 25.206], [0.866, 1.708, 21.488], [2.609, 9.026, 25.637], [4.064, 8.364, 20.586], [0.86, 4.1, 23.817], [0.854, 1.377, 23.621], [2.609, 3.778, 25.635], [9.607, 6.583, 25.575], [7.855, 6.628, 23.62], [9.477, 2.736, 21.549], [2.653, 9.675, 20.114], [6.106, 6.585, 25.575], [9.608, 3.774, 25.628], [2.603, 5.849, 21.827], [2.611, 10.465, 24.108], [9.702, 9.455, 20.29], [6.108, 1.336, 25.578], [6.108, 5.215, 24.104], [6.14, 2.766, 21.665], [9.589, 5.413, 21.973], [7.94, 6.805, 21.473], [4.359, 1.723, 21.414], [7.858, 9.352, 23.817], [6.108, 10.465, 24.108], [9.609, 9.023, 25.628], [6.109, 3.777, 25.632], [7.781, 1.565, 21.453], [4.356, 6.626, 23.618], [9.97, 9.512, 18.17], [6.248, 7.937, 21.683], [4.926, 6.356, 14.822], [6.104, 5.411, 21.927], [4.358, 4.099, 23.818], [4.358, 7.877, 25.205], [7.841, 0.128, 20.026], [0.697, 2.867, 19.731], [7.859, 2.629, 25.206], [6.133, 9.392, 20.297], [6.092, 4.224, 20.103], [4.358, 9.35, 23.818], [0.474, 5.556, 19.824], [9.483, 4.122, 20.031], [4.502, 6.716, 21.556], [9.61, 10.464, 24.106], [0.862, 9.351, 23.819], [2.609, 5.214, 24.105], [7.858, 4.101, 23.816], [6.089, 0.215, 21.966], [8.862, 1.707, 16.316], [4.53, 0.326, 19.869], [1.151, 8.304, 20.336], [9.649, 0.223, 21.936], [9.608, 1.332, 25.578], [0.857, 6.626, 23.621], [8.111, 4.535, 15.812], [2.824, 9.529, 18.148], [5.813, 2.281, 16.71], [8.171, 8.303, 17.43], [4.829, 0.125, 17.154], [2.534, 4.329, 19.489], [4.673, 8.515, 12.808], [1.183, 9.321, 14.556], [0.007, 4.972, 16.314], [0.872, 0.38, 19.923], [9.971, 7.084, 16.644], [2.79, 1.142, 16.324], [4.587, 5.741, 19.794], [7.076, 5.386, 14.013], [4.276, 8.841, 15.435], [3.575, 3.015, 15.652], [1.4, 8.349, 16.862], [7.462, 9.348, 12.424], [7.622, 2.88, 19.532], [2.916, 0.056, 13.434], [6.748, 8.074, 14.317], [9.842, 7.756, 13.357], [4.474, 3.03, 19.763], [2.567, 6.39, 17.392], [0.545, 1.605, 17.732], [9.605, 7.974, 21.748], [9.471, 3.73, 17.991], [1.147, 6.628, 12.092], [6.181, 4.728, 17.966], [4.732, 6.699, 17.564], [9.168, 9.923, 14.816]]}, "structure_after_r2SCAN": {"cell_angstrom": [10.5, 10.5, 31.0], "elements": "O O O O Si O O Si O O O Si O O Si O O Si O O O O O O O O O O Si O Si O Si O O Si O Si O O O O Si O Si O O Si O O Si Si Si O O Si O O O O O Si Si O Si Si O Si Si Si O O O O O O O O O O Hf Hf Hf Hf Hf O Hf O O Hf Hf O O O O O O O O Hf O O O Hf Hf O Hf O O Hf Hf O Hf O O Hf O O O O O O Hf O O Hf Hf Hf O O Hf Hf Hf O Hf O O O O O O O O O O O La La La O O La O O O O La O La La La O La O O O O La O O La O La O", "tags": "010000101011000010001100101101100111011101101010101010001111111000110110212121212221211122121222221122121221111222212111122112112111222211111221111111111111111111111111111111", "positions_angstrom": [[1.927, 1.31, 7.759], [5.922, 3.358, 13.324], [3.949, 4.829, 5.988], [0.362, 1.265, 5.638], [1.901, 1.433, 6.126], [4.692, 8.739, 5.504], [6.399, 7.067, 11.526], [2.369, 4.428, 6.118], [2.198, 2.4, 13.487], [0.579, 6.617, 7.562], [2.089, 4.147, 11.31], [5.206, 7.99, 14.237], [9.398, 4.539, 7.339], [5.057, 4.369, 8.189], [8.849, 8.543, 6.184], [2.846, 0.21, 5.612], [10.169, 9.964, 12.266], [0.757, 1.27, 8.876], [10.086, 7.746, 5.462], [2.122, 8.178, 5.983], [7.364, 10.599, 16.173], [8.472, 5.638, 11.996], [7.41, 8.107, 5.551], [7.438, 3.297, 8.564], [5.215, 2.592, 10.0], [5.612, 6.641, 6.798], [4.755, 8.101, 9.835], [1.897, 8.868, 11.684], [5.364, 5.053, 6.758], [10.484, 3.454, 12.088], [4.991, 1.15, 10.674], [6.166, 9.104, 7.622], [8.04, 3.655, 7.087], [3.625, 0.93, 11.41], [0.199, 5.113, 9.727], [8.85, 8.145, 9.375], [9.86, 1.13, 8.071], [10.442, 9.176, 13.783], [6.238, 1.043, 11.807], [0.614, 2.651, 9.603], [2.357, 2.89, 5.564], [8.002, 9.206, 10.207], [7.48, 6.002, 10.821], [6.804, 4.389, 6.277], [1.501, 3.631, 12.821], [1.598, 4.3, 7.574], [5.115, 0.996, 14.181], [5.981, 8.136, 6.314], [7.721, 1.282, 13.776], [1.528, 5.65, 5.363], [6.207, 1.792, 13.323], [9.491, 1.085, 6.484], [6.05, 3.738, 9.3], [8.904, 10.156, 6.032], [3.611, 9.394, 7.81], [0.962, 7.053, 6.045], [1.533, 4.935, 13.76], [10.361, 8.225, 10.126], [8.232, 6.645, 9.558], [0.929, 0.123, 9.953], [6.481, 4.817, 10.404], [8.432, 0.746, 15.179], [4.8, 7.511, 11.35], [8.875, 8.168, 7.758], [4.966, 9.235, 8.701], [0.256, 5.11, 8.077], [3.653, 6.476, 11.616], [0.635, 3.811, 10.629], [3.306, 9.262, 6.21], [0.591, 9.453, 10.975], [5.312, 0.081, 9.509], [8.444, 2.309, 6.264], [2.791, 6.956, 25.106], [2.781, 3.094, 21.091], [2.787, 1.707, 25.109], [2.812, 0.573, 21.471], [6.289, 9.396, 25.164], [8.07, 5.728, 19.582], [4.536, 1.746, 23.154], [5.964, 8.98, 17.93], [9.789, 5.585, 23.634], [4.539, 2.999, 24.738], [1.04, 8.248, 24.736], [7.625, 3.551, 16.969], [8.038, 8.249, 24.736], [2.034, 3.762, 16.716], [0.898, 7.015, 20.999], [8.159, 8.474, 19.395], [8.038, 1.749, 23.154], [1.039, 2.998, 24.737], [1.028, 2.065, 21.029], [2.79, 9.397, 25.168], [4.207, 8.647, 20.058], [1.04, 4.47, 23.348], [1.035, 1.748, 23.152], [2.789, 4.148, 25.166], [9.788, 6.953, 25.106], [8.036, 6.998, 23.152], [9.657, 3.09, 21.107], [2.827, 10.039, 19.705], [6.287, 6.955, 25.106], [9.789, 4.144, 25.16], [2.781, 6.193, 21.364], [2.791, 10.835, 23.639], [9.823, 9.799, 19.846], [6.289, 1.706, 25.109], [6.289, 5.585, 23.635], [6.324, 3.117, 21.255], [9.79, 5.776, 21.512], [8.116, 7.129, 21.018], [4.553, 2.06, 20.955], [8.039, 9.722, 23.348], [6.289, 10.835, 23.639], [9.79, 9.393, 25.16], [6.29, 4.147, 25.163], [7.973, 1.903, 20.995], [4.537, 6.996, 23.149], [10.085, 9.741, 17.769], [6.397, 8.269, 21.25], [4.947, 6.418, 14.581], [6.296, 5.76, 21.485], [4.539, 4.47, 23.349], [4.538, 8.247, 24.736], [8.01, 0.438, 19.581], [0.887, 3.162, 19.262], [8.039, 2.999, 24.737], [6.306, 9.702, 19.863], [6.291, 4.534, 19.708], [4.539, 9.72, 23.35], [0.658, 5.886, 19.351], [9.707, 4.441, 19.564], [4.674, 7.047, 21.092], [9.79, 10.835, 23.637], [1.043, 9.721, 23.35], [2.789, 5.584, 23.636], [8.038, 4.471, 23.347], [6.258, 0.565, 21.494], [9.372, 1.826, 15.881], [4.695, 0.627, 19.413], [1.37, 8.577, 19.752], [9.78, 0.583, 21.492], [9.789, 1.703, 25.109], [1.038, 6.996, 23.152], [8.324, 4.558, 15.342], [2.708, 10.19, 17.732], [5.962, 2.624, 16.319], [8.275, 8.549, 16.991], [5.003, 0.437, 16.764], [2.716, 4.628, 19.016], [4.826, 8.582, 12.665], [1.224, 9.574, 14.653], [0.128, 5.121, 15.848], [0.991, 0.665, 19.55], [10.062, 7.209, 16.39], [3.033, 1.411, 15.809], [4.815, 6.009, 19.376], [7.033, 5.359, 13.784], [4.368, 8.901, 15.27], [3.809, 3.366, 15.224], [1.454, 8.37, 16.98], [7.555, 9.476, 12.39], [7.792, 3.146, 19.119], [3.063, 0.115, 13.497], [6.838, 8.116, 14.273], [10.313, 7.631, 13.404], [4.697, 3.326, 19.302], [2.825, 6.515, 17.247], [1.015, 1.653, 17.229], [9.808, 8.317, 21.258], [9.608, 4.064, 17.571], [1.391, 6.62, 11.931], [6.478, 5.052, 17.519], [4.963, 6.954, 17.209], [9.133, 9.836, 14.552]]}, "run_times": ["melt and quench of 2 cells with the learned potential PET-MAD, 64 runs (174 atoms): 2,395 to 6,739 s each on 4 vCPUs (AMD EPYC, Intel Xeon).", "r²SCAN relaxation, 128 runs (174 atoms): 139 to 1,175 s each on 16 vCPUs (AMD EPYC, Intel Xeon).", "HSE06 single point, 4 runs (174 atoms): 492 to 1,382 s each on 16 vCPUs (AMD EPYC, Intel Xeon)."]}